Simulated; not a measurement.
{"formula": "Na3As", "space_group": "P6_3/mmc", "property": "point defect", "of": {"defect": "Mg on Na's site", "site": ["Na", "2b", 0, 0, 0.25]}, "method": {"name": "HSE06 supercell at one k-point, with the atoms held where r²SCAN left them after a search in PBEsol, and corrected for its size", "program": "VASP 6.6.1, with our DFT code for the band gap and the permittivities, and pydefect 0.10.1 for the correction"}, "notes": ["Charges from +1 to −1 were calculated, in a supercell of 48 atoms whose images lie 10.1 Å apart. There, at one mean-value k-point, away from Γ, VASP relaxed twelve defect structures with PBEsol, and then, with r²SCAN, the best at each charge that the defect held. A relaxation stops, often at its first step in the second functional, once it is predicted to gain under 4 meV more in the first or 8 meV in the second, and that gain is counted. One that runs out of steps may have up to 50 meV left. The size correction (after Kumagai and Oba) uses a static permittivity of 12.2 to 13.4 by axis. Of two sites it is on the one that is lowest at a charge of +1, by 0.27 eV in PBEsol. Its other charges were started only there, and on another site its levels may differ.", "Only the nearest neighbours are listed, so longer bonds may be left out.", "A shallow level's depth isn't the hybrid's own, since the model takes its mass and permittivity from the study in r²SCAN."], "values": {"host_band_gap_eV": 0.74, "stable_charges": [1, 0], "transition_levels": [{"charges": "+1/0", "above_valence_band_eV": 0.74, "below_conduction_band_eV": 0.0, "kind": "shallow donor"}]}, "structure": {"cell": {"a": 5.04, "c": 8.976}, "sites": [["Na", "2b", 0, 0, 0.25], ["Na", "4f", "1/3", "2/3", 0.5808], ["As", "2c", "1/3", "2/3", 0.25]], "relaxed_in": "r²SCAN", "starting_structure": "a calculated one from the Materials Project"}, "ground_state": {"method": "r²SCAN", "program": "our DFT code", "energy_above_hull_meV_per_atom": 0, "magnetic_order": "none"}, "notes_on_the_results": {"notes": ["VASP then ran HSE06 on two of the defect's structures and on the perfect cell, with the atoms held. Those are the states that were stable in r²SCAN or might become so, and the hybrid hasn't tested any other charge. The valence-band top is the perfect cell's highest level, moved by r²SCAN's step from its k-point to the true top, and the gap of 0.7 eV is HSE06's by our DFT code.", "As the Fermi level rises through the gap, the defect's charge goes from +1 to 0. (+1/0) is shallow: no deeper state of its electron was found, and a hydrogen-like model with a calculated band mass of 0.12 free-electron masses binds it by under 0.01 eV. No negative state was found to be stable in the gap.", "Counting from the valence-band top, the study from r²SCAN's energies, in the same gap, has (+1/0) shallow, under 0.01 eV from the conduction-band bottom by a hydrogen-like model.", "At a charge of +1, it has 3 As at 2.67 Å and 6 Na at 3.30 to 3.33 Å, where Na had 3 As at 2.91 Å and 6 Na at 3.28 Å.", "The remaining notes are on the crystal's structure and ground state.", "At its size, the gap in r²SCAN is typically 20 to 40% too narrow, by our tests, and can be under half the real one."], "on_the_method": {"known_error": "Twenty donors' levels were 0.13 eV from measured ones on average, but the eight deeper than 0.1 eV were 0.3 off and the worst 1.2."}}, "run_times": {"this_property": ["Our DFT code, r²SCAN single point (8 atoms, 75 k-points): 5 s on 4 vCPUs (Intel Xeon).", "Our DFT code, HSE06 single point with band energies (8 atoms, 81 k-points, bands at 1 k-point): 29 s on 16 vCPUs (Intel Xeon).", "Our DFT code, r²SCAN single point with band energies (8 atoms, 144 k-points, bands at 4 k-points): 8 s on 4 vCPUs (Intel Xeon).", "Our DFT code, r²SCAN DFPT Γ-point phonons, permittivity and Born charges with their ground state (8 atoms, 320 k-points, further k-points of its own for the field's response): 54 s on 16 vCPUs (Intel Xeon).", "pydefect, finite-size charge corrections, 13 runs: 1 to 2 s each on 4 vCPUs, summing to 25 s.", "Its runs, timed or not, include those on the perfect crystal, and the semilocal search for the defect's structures."]}}